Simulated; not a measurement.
{"formula": "Y3Mg3Cu2Zn", "space_group": "P-62m", "property": "relaxed structure and formation energy", "method": {"name": "r²SCAN", "program": "dft", "known_error": "On alloys and other crystals with few anions or none in our tests, it missed measured formation enthalpies by 0.05 eV per atom and volumes by 1.5% on average. Its competing phases and elements may have used any of our builds. Put on one zero, their energies agreed within 0.13 meV per atom in nine of ten, but about one magnetic run in fifty ended in another state."}, "notes": ["A learned potential took the relaxation's first steps, and DFT finished it. No distortion of lower symmetry was looked for, except any that an order of spins or orbitals brings, so the crystal may be unstable against one.", "The hull is built from a list of measured and predicted phases of these elements, in the same method. Most of those were relaxed by a learned potential and then loosely by DFT, which in a few left the potential's cell as it was.", "In our tests the cohesive energies of 22 transition metals missed by 0.4 eV per atom on average, and a compound carries its elements' errors in proportion.", "The states at the Fermi level are averaged over about 0.1 eV.", "The formation energy is relative to hcp Y (ferromagnetic in r²SCAN, unlike the real metal; the moments lower that metal by about 40 meV per Y atom), hcp Mg, fcc Cu and hcp Zn.", "Our list of phases has no other structure of this formula, so none was compared."], "structure": {"cell": {"a": 7.495, "c": 4.024}, "sites": [["Y", "3f", 0.4164, 0, 0], ["Mg", "3g", 0.7532, 0, 0.5], ["Cu", "2d", "1/3", "2/3", 0.5], ["Zn", "1a", 0, 0, 0]], "relaxed_in": "r²SCAN", "before_relaxation": {"source": "a calculated one from the Open Quantum Materials Database", "space_group": "P-62m", "cell": {"a": 7.496, "c": 4.059}, "sites": [["Y", "3f", 0.4158, 0, 0], ["Mg", "3g", 0.7538, 0, 0.5], ["Cu", "2d", "1/3", "2/3", 0.5], ["Zn", "1a", 0, 0, 0]]}}, "values": {"formation_energy_eV_per_atom": -0.23, "energy_above_hull_meV_per_atom": 14, "cohesive_energy_eV_per_atom": 3.2, "band_gap_eV": 0.0, "states_at_fermi_level_per_eV_per_atom": 0.69, "unenhanced_sommerfeld_coefficient_mJ_per_K2_per_mol_of_atoms": 1.63, "density_g_per_cm3": 4.51, "volume_Å3_per_atom": 21.75, "magnetic_order": "none", "dimensions_of_bonding": 3, "is_polar": false, "nearest_neighbours_Å": {"Mg–Zn": 2.73, "Mg–Cu": 2.88, "Y–Cu": 3.02}, "neighbours": {"Y": "4 Cu at 3.02 Å, 1 Zn at 3.12 Å and 6 Mg (2 at 3.23 and 4 at 3.38 Å)", "Mg": "2 Zn at 2.73 Å, 2 Cu at 2.88 Å, 2 Mg at 3.20 Å and 6 Y (2 at 3.23 and 4 at 3.38 Å)", "Cu": "3 Mg at 2.88 Å and 6 Y at 3.02 Å", "Zn": "6 Mg at 2.73 Å and 3 Y at 3.12 Å"}, "shortest_distances_of_other_pairs_Å": {"Y–Y": 3.9}, "lowest_mixture_of_other_formulas": [{"formula": "Y3Mg3CuZn2", "space_group": "P-62m", "share_of_atoms": 0.5, "formation_energy_eV_per_atom": -0.284, "structure_is_from": "OQMD"}, {"formula": "Y2MgCu2", "space_group": "P4/mbm", "share_of_atoms": 0.318, "formation_energy_eV_per_atom": -0.232, "structure_is_from": "the Materials Project"}, {"formula": "Y5Mg13Cu5", "space_group": "Cmcm", "share_of_atoms": 0.182, "formation_energy_eV_per_atom": -0.157, "structure_is_from": "the Materials Project"}], "energy_above_that_mixture_meV_per_atom": 14}, "notes_on_the_results": {"notes": ["No lower state came from starting with parallel or opposed spins."]}, "run_times": {"relaxation_and_ground_state": ["The learned potential PET-MAD, first guess at the structure, which DFT may not use (9 atoms): 12 s on 4 vCPUs (AMD EPYC).", "r²SCAN single point, 10 runs (9 atoms): from 10 s (225 k-points, light settings) to 26 s (225 k-points, spin-polarised, light settings) on 4 vCPUs (AMD EPYC), summing to 2.8 min.", "r²SCAN single point, 4 runs (18 atoms, spin-polarised, light settings): from 14 s (5×5×5 k-mesh) to 49 s (180 k-points) on 16 vCPUs, summing to 1.8 min.", "r²SCAN relaxation (9 atoms, 250 k-points, 4 steps): 18 s on 4 vCPUs (AMD EPYC).", "r²SCAN relaxation (9 atoms, 588 k-points, 4 steps): 13 s on 16 vCPUs (Intel Xeon).", "r²SCAN single point with band energies (9 atoms, 270 k-points, bands at 120 k-points): 17 s on 16 vCPUs (Intel Xeon).", "Together these used 50 vCPU-minutes."]}}